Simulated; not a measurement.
{"formula": "GdFe3(BO3)4", "space_group": "R32", "property": "relaxed structure and ground state", "method": {"name": "revPBE", "program": "dft", "in_general": "The crystal is relaxed with density functional theory in a plane-wave PAW code, using revPBE, a GGA functional, with spin. DFT starts from a learned potential's guess (PET-MAD or PET-OMat) where that lies near the starting structure, and from the starting structure too where the guess goes far. A few collinear magnetic orders are tried wherever a moment survives, and the relaxation keeps the starting symmetry unless such an order lowers it. All this is at 0 K, for perfectly ordered crystals, without zero-point energy, spin–orbit coupling, a Hubbard U or long-range dispersion forces."}, "structure": {"cell": {"a": 9.693, "c": 7.782}, "sites": [["Gd", "3a", 0, 0, 0], ["Fe", "9d", 0.5478, 0, 0], ["B", "3b", 0, 0, 0.5], ["B", "9e", 0.4499, 0, 0.5], ["O", "9e", 0.5931, 0, 0.5], ["O", "9e", 0.8564, 0, 0.5], ["O", "18f", 0.0225, 0.2102, 0.1825]], "relaxed_in": "revPBE", "starting_structure": "a measured one from the Crystallography Open Database", "before_relaxation": {"space_group": "R32", "cell": {"a": 9.52, "c": 7.544}, "sites": [["Gd", "3a", 0, 0, 0], ["Fe", "9d", 0.5499, 0, 0], ["B", "3b", 0, 0, 0.5], ["B", "9e", 0.4474, 0, 0.5], ["O", "9e", 0.5913, 0, 0.5], ["O", "9e", 0.8558, 0, 0.5], ["O", "18f", 0.0254, 0.2125, 0.1824]]}}, "values": {"volume_Å3_per_atom": 10.55, "density_g_per_cm3": 4.41, "formation_energy_eV_per_atom": -1.961, "band_gap_eV": 1.08, "least_direct_gap_eV": 1.12, "magnetic_order": "antiferromagnetic", "net_spin_moment_μB_per_formula_unit": 0.0, "largest_atomic_spin_moment_μB": 6.83}, "measured": ["Measured at 297 K: a = 9.520 Å and c = 7.544 Å (Klimin et al., Acta Crystallographica B, 2005; COD 2100206). The relaxed volume is 6.9% larger. In the measured cell, the relaxed fractional coordinates put every atom within 0.03 Å of its measured place."], "notes_on_the_results": {"notes": ["Relaxed GdFe₃(BO₃)₄: space group R32, 20 atoms in the primitive cell, 10.55 Å³ per atom, 4.41 g/cm³", "Neighbours: Gd has 6 O at 2.40 Å [distorted GdO₆ trigonal prism; 6 more O at 3.21 Å]. Fe has 6 O (2 at 2.01, 2 at 2.07 and 2 at 2.08 Å) [FeO₆ octahedron, angles 76 to 102°]. B1 and B2 have 3 O at 1.39 Å. O1 and O2 have 1 B at 1.39 Å and 2 Fe at 2.07 to 2.08 Å. O3 has 1 B at 1.39 Å, 1 Fe at 2.01 Å (B–O–Fe 131°) and 1 Gd at 2.40 Å. The shortest Fe–Fe distance is 3.27 Å and Gd–Fe 3.84 Å.", "Formation energy: −1.961 eV per atom, from ferromagnetic hcp Gd (space group P6_3/mmc), ferromagnetic bcc Fe (space group Im-3m), α-rhombohedral B (space group R-3m) and O₂ molecules.", "Magnetism: antiferromagnetic, with no net moment. Fe spins are opposed in all of the Fe–Fe pairs at 3.27 Å and in all at 4.44 Å. Gd spins are opposed in all of the Gd–Gd pairs at 6.17 Å and in none at 7.63 Å. The spins form alternating (001) layers, 2.6 Å apart. The moments within atomic spheres, whose radii are about 0.4 of each atom's shortest bond and so grow with it, are Gd ±6.83, Fe ±3.82, O3 ±0.07 μB.", "This is the lowest state found from ten collinear starts. On the structure relaxed from parallel spins, rougher runs with fewer k-points give the states these energies in meV per Gd or Fe atom, by the share of pairs that are opposed: this order (all of Fe–Fe at 3.26 Å, all at 4.45 Å and all of Fe–Gd at 3.85 Å), −56; all of Fe–Fe at 3.26 Å, all at 4.45 Å and none of Fe–Gd at 3.85 Å, −53; all of Fe–Fe at 3.26 Å, 1/3 at 4.45 Å and 2/3 of Fe–Gd at 3.85 Å, −51; Fe opposed to Gd (none of Fe–Fe at 3.26 Å, none at 4.45 Å and all of Fe–Gd at 3.85 Å), −3.4; parallel, 0. With each relaxed and with the full k-points, this state lies 57 meV per Gd or Fe atom below parallel spins. The list leaves out further states, from −42 up.", "Band gap (revPBE): 1.08 eV, indirect. The least direct gap is 1.12 eV. That is in the zone of the magnetic cell, which is twice as large as the crystal's primitive cell and folds its bands."]}, "run_times": {"this_calculation": ["revPBE single point, 9 runs (spin-polarised): from 11 s (20 atoms, 4×4×4 k-mesh, light settings) to 33 s (20 atoms, 6×6×6 k-mesh) on 4 vCPUs, summing to 3.1 min.", "revPBE single point, 5 runs (40 atoms, spin-polarised): from 9 s (32 k-points, light settings) to 25 s (108 k-points) on 16 vCPUs, summing to 63 s.", "revPBE relaxation, 2 runs (spin-polarised): 15 s (40 atoms, 3×3×3 k-mesh, 6 steps) and 20 s (20 atoms, 100 k-points, 7 steps) on 16 vCPUs.", "revPBE single point with band energies, 2 runs (40 atoms, 108 k-points, spin-polarised): 44 s (bands at 38 k-points) and 46 s (bands at 43 k-points) on 16 vCPUs (AMD EPYC).", "Together these used 63 vCPU-minutes."]}}